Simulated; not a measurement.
{"material": "amorphous Ge₃₁Sb₁₄Se₅₅", "nominal_atomic_percent": {"Ge": 31.0, "Sb": 14.0, "Se": 55.0}, "how_its_cells_were_made": "A learned potential (a NEP) cooled 6 melts of about 100 atoms (starting temperature 1200 K) at 0.7 K/ps, under 0.3 GPa, and another, PET-MAD, annealed them. VASP, in r²SCAN+rVV10 without spin, then relaxed each glass's atoms and volume at 0 K. The melts were cooled under a load, which was chosen to bring six trial glasses near their measured densities. So fast a quench leaves more disorder than a real glass has, and the composition may really crystallise or unmix.", "cell": "Number 4 of 6. One cell's values scatter about the glass's.", "atoms_in_the_cell": {"Ge": 31, "Sb": 14, "Se": 55}, "structure": {"method": "A learned potential's quench, last relaxed in r²SCAN+rVV10 by our DFT code.", "cubic_cell_side_angstrom": 14.143, "positions_angstrom": {"Ge": [[9.51, 12.86, 5.2], [3.53, 13.89, 12.75], [13.01, 10.94, 11.37], [2.71, 12.61, 9.54], [12.37, 7.58, 3.95], [1.26, 3.39, 8.12], [3.1, 6.25, 7.65], [10.22, 7.84, 0.93], [7.66, 3.59, 11.11], [8.96, 0.86, 3.93], [6.94, 12.26, 2.76], [5.63, 0.88, 5.36], [1.56, 9.3, 11.3], [9.92, 6.21, 6.01], [9.66, 1.31, 12.26], [13.0, 5.84, 7.65], [11.44, 9.07, 7.22], [0.63, 7.49, 8.19], [11.36, 11.46, 8.07], [2.85, 5.62, 0.23], [8.99, 10.99, 11.82], [0.47, 10.07, 2.63], [2.5, 2.8, 11.68], [0.73, 7.89, 0.25], [3.04, 11.99, 2.69], [8.9, 6.66, 11.15], [9.64, 13.1, 8.76], [1.07, 5.72, 11.26], [10.19, 13.55, 13.93], [3.26, 8.07, 13.94], [11.68, 1.89, 1.72]], "Sb": [[13.91, 1.79, 4.93], [0.39, 14.11, 1.16], [6.01, 10.1, 1.25], [12.47, 9.05, 13.95], [4.92, 10.6, 11.64], [5.0, 7.11, 4.42], [13.65, 0.88, 12.61], [4.33, 9.87, 7.26], [6.78, 6.4, 0.45], [7.02, 7.04, 7.59], [9.45, 3.0, 8.2], [2.06, 0.61, 4.1], [4.9, 3.09, 1.74], [2.45, 13.7, 6.76]], "Se": [[11.01, 6.14, 2.46], [2.95, 4.68, 2.42], [1.72, 12.62, 11.91], [11.64, 2.57, 13.55], [7.99, 12.83, 7.06], [11.9, 13.15, 12.12], [3.15, 3.84, 9.45], [1.27, 11.33, 4.42], [13.23, 3.92, 9.09], [9.29, 11.35, 14.14], [5.18, 8.21, 9.01], [1.01, 7.73, 2.67], [4.28, 9.8, 3.11], [10.97, 0.96, 8.65], [9.28, 5.98, 13.61], [12.18, 5.21, 5.49], [2.9, 8.08, 5.81], [3.1, 7.3, 11.55], [6.59, 5.67, 10.94], [4.17, 4.14, 13.05], [6.91, 4.67, 2.37], [1.63, 4.7, 6.21], [10.76, 9.86, 10.8], [4.19, 2.48, 4.34], [0.44, 5.5, 13.76], [13.77, 7.77, 10.52], [5.17, 12.17, 9.66], [5.51, 5.29, 6.36], [8.32, 13.04, 10.78], [5.51, 12.72, 4.71], [13.73, 9.09, 6.68], [7.25, 9.36, 11.82], [4.27, 1.19, 11.08], [11.46, 13.66, 1.86], [2.77, 0.96, 0.47], [6.64, 8.78, 5.65], [10.86, 6.98, 8.38], [12.25, 10.06, 2.25], [7.2, 2.22, 9.2], [0.6, 1.1, 7.82], [7.62, 2.45, 13.16], [13.92, 2.49, 2.2], [9.97, 4.18, 10.62], [7.64, 2.16, 5.47], [8.86, 11.21, 3.67], [2.16, 10.19, 8.95], [10.19, 2.81, 3.29], [11.73, 12.43, 5.83], [1.49, 11.11, 0.77], [7.57, 0.33, 2.03], [4.63, 0.79, 7.5], [5.33, 12.49, 13.45], [7.5, 8.14, 2.25], [10.2, 8.6, 5.24], [13.38, 12.05, 9.06]]}}, "density": {"method": "The volume that VASP's r²SCAN+rVV10 gave after the learned potential's quench.", "known_error": "It was about 4% under the measured density in 32 chalcogenide glasses and films.", "g_per_cm3": 4.87}, "thermal_conductivity": {"method": "Calculated by the harmonic theory of Allen and Feldman, in r²SCAN+rVV10 without spin, by our plane-wave PAW DFT code. That relaxed the cell's atoms again at its volume, to 0.003 eV/Å, and found its force constants by perturbation theory, at 300 eV and Γ. They were interpolated to 4×4×4 wavevectors, with the long-ranged forces of the Born charges. A mode's diffusivity sums its couplings to the others by the heat flux, and we gave that sum's delta function a Gaussian's standard deviation of 0.39 meV, which is four spacings of the lower half of the modes. The modes have Bose–Einstein statistics, and the structure is frozen at every temperature. Anharmonicity, the long free paths of sound waves, any electrons' heat and a film's interfaces are left out.", "known_error": "It usually reads low, and it failed its check on changes. For about 35 chalcogenide glasses and films at room temperature, it gave a median of about 0.75 of the measured value, and 0.6 to 1.15 for eight in ten. Most bulk selenides read about 0.7, as did Ge₂Sb₂Te₅, the best-measured film, while one laboratory's films and two Te-rich glasses mostly read high. It followed the changes among bulk Ge–Ga–Se glasses, but among like tellurides it did worse than assuming none. Other temperatures are unchecked, and many such glasses soften or crystallise below 600 K.", "at_300_k_w_per_m_k": 0.161, "along_x_y_and_z_at_300_k_w_per_m_k": [0.155, 0.159, 0.17], "by_temperature_w_per_m_k": {"100 K": 0.144, "150 K": 0.154, "200 K": 0.158, "250 K": 0.16, "300 K": 0.161, "400 K": 0.162, "500 K": 0.163, "600 K": 0.163}}, "dielectric_response": {"method": "Perturbation theory in r²SCAN+rVV10 by our DFT code, on one shifted k-point, with the ions' part from the harmonic modes at Γ. One soft mode can dominate that part in a cell.", "known_error": "These weren't checked against measurements, and defect levels in a quenched cell's gap can inflate them. In 99 chalcogenide cells the electronic constant was a median 6% above that of a method in VASP, and the static one 9%. In this cell, the program warned that the k-points may be too few for this response.", "electronic_dielectric_constant": 11.5, "static_dielectric_constant": 22.0, "mean_born_charges_e": {"Ge": 2.22, "Sb": 2.3, "Se": -1.84}}, "run_times": ["r²SCAN+rVV10 relaxation, perturbation theory with a field and Allen–Feldman sums in our DFT code (100 atoms): 957 s on 16 vCPUs (AMD EPYC)."]}